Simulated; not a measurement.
{"formula": "Ni9Ge2S2", "space_group": "I-4m2", "property": "Bader charges", "method": {"name": "r²SCAN, with Bader's analysis of the density", "program": "our DFT code", "known_error": "In our tests on over 100 crystals, our DFT code's and VASP's mean charges of an element differed by 0.01 e in the median, and by about 0.3 e at most, in perchlorates, where our DFT code's match a calculation with all the electrons."}, "notes": ["Sites are numbered by element in the order of the structure's list, and are given only where an element's atoms differ by 0.05 e or more.", "A Bader charge is not an oxidation state: in a salt it's usually smaller, and in an alloy it also counts how the atoms share the space.", "Our own script averages the atoms' charges, and gives any maximum of the density on a bond between two like atoms of a non-metal or metalloid to those atoms.", "Electrons between the atoms, as in an electride, count as an atom's unless the density has a maximum there."], "structure": {"cell": {"a": 3.562, "c": 24.475}, "sites": [["Ni", "2a", 0, 0, 0], ["Ni", "4e", 0, 0, 0.1075], ["Ni", "4e", 0, 0, 0.2501], ["Ni", "4e", 0, 0, 0.3942], ["Ni", "4f", 0, 0.5, 0.1796], ["Ge", "4f", 0, 0.5, 0.6776], ["S", "4f", 0, 0.5, 0.0524]], "relaxed_in": "r²SCAN", "starting_structure": "a calculated one, made by putting other elements into a structure from the Materials Project or the Crystallography Open Database and relaxing it with the learned potential PET-OMat"}, "values": {"mean_charges_e": {"Ni": 0.1, "Ge": 0.21, "S": -0.67}, "charges_of_unlike_sites_e": {"Ni1": 0.5, "Ni2": 0.16, "Ni3": -0.07, "Ni4": 0.19, "Ni5": -0.07}, "mean_basin_volumes_Å3": {"Ni": 10.8, "Ge": 12.5, "S": 16.8}}, "ground_state": {"method": "r²SCAN", "program": "our DFT code", "energy_above_hull_meV_per_atom": 15, "magnetic_order": "none"}, "run_times": {"this_property": ["Our DFT code, r²SCAN single point with Bader charges (13 atoms, 675 k-points): 73 s on 4 vCPUs (AMD EPYC)."]}}